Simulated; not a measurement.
{"formula": "PdSe2O5", "space_group": "C2/c", "property": "spin–orbit splittings at the band edges", "method": {"name": "r²SCAN with spin–orbit coupling", "program": "dft", "known_error": "In our tests on 11 semiconductors with no atom heavier than tellurium, r²SCAN's split-off energies were typically 5% under the measured ones (in Carrier and Wei, arXiv:cond-mat/0403409), while its gaps are usually too narrow, and its spin splittings have had only one test against measurement (Sakano et al., arXiv:1205.3005)."}, "notes": ["The bands, and so the gap, were made self-consistent with spin–orbit coupling, with no atom moved.", "The crystal has an inversion, which with time reversal keeps every level twofold, so no band's spins are split.", "Coordinates of k are in the reciprocal axes of the conventional cell.", "The remaining notes are on the crystal's structure and ground state.", "In our tests on compounds of Rh, Ir, Pd, Pt or Au with oxygen or a halogen, the gap in r²SCAN+rVV10 was typically 30 to 50% narrower than HSE06's, which may itself be too wide."], "values": {"r²SCAN_gap_without_the_coupling_eV": 1.25, "r²SCAN_gap_with_the_coupling_eV": 1.23, "valence_top_at": "zone-boundary point k = (0.5, 0.5, 0)", "conduction_bottom_at": "near k = (0, 0.48, 0)", "valence_spin_splitting_meV": 0, "valence_spin_splitting_coefficient_α_eV_Å": 0, "conduction_spin_splitting_meV": 0, "conduction_spin_splitting_coefficient_α_eV_Å": 0}, "structure": {"cell": {"a": 12.172, "b": 5.598, "c": 7.065, "beta": 107.59}, "sites": [["Pd", "4a", 0, 0, 0], ["Se", "8f", 0.1397, 0.4115, 0.3208], ["O", "4e", 0, 0.5508, 0.25], ["O", "8f", 0.1296, 0.2299, 0.1266], ["O", "8f", 0.1293, 0.2313, 0.5076]], "relaxed_in": "r²SCAN+rVV10", "starting_structure": "a measured one from the Crystallography Open Database"}, "ground_state": {"method": "r²SCAN+rVV10", "program": "dft", "energy_above_hull_meV_per_atom": 0, "magnetic_order": "none"}, "notes_on_the_results": {"notes": ["Without the coupling, neither edge is a threefold level that lies clear of the other bands, so no split-off energy is given."]}, "run_times": {"this_property": ["r²SCAN single point (16 atoms, 48 k-points): 5 s on 4 vCPUs (AMD EPYC).", "r²SCAN single point (16 atoms, 200 k-points): 12 s on 16 vCPUs (AMD EPYC).", "r²SCAN single point with band energies (16 atoms, 48 k-points, bands at 88 k-points): 6 s on 16 vCPUs (AMD EPYC).", "r²SCAN single point with band energies (16 atoms, 48 k-points, bands at 26 k-points): 8 s on 4 vCPUs (AMD EPYC).", "r²SCAN+SOC single point with band energies (16 atoms, 48 k-points, with a search for the band edges): 7.8 min on 16 vCPUs (AMD EPYC).", "Together these used 2.2 vCPU-hours."]}}